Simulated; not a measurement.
{"fragment": "Al(CH3)2Cl", "formula": "AlC2H6Cl", "covered_by": "CH3O*, 12 in the cell, or 8.6 a nm²", "face": "Al₃Ta(110)", "about": "Part of a network of reactions for the thermal atomic layer deposition of Al3Ta on itself. The slab was cut from the crystal at rev-vdW-DF2's lattice (a = 3.846, c = 8.550 Å), and is 8.1 Å thick, with its lowest 57% of atoms held and Al outermost. In rev-vdW-DF2 it had the lowest surface energy of 23 endings of 9 low-index faces that aren't polar, each in its smallest cell, at chemical potentials midway between those of the film's equilibria with its two neighbouring solids. In rev-vdW-DF2's tests of this slab with Cl, CO and an adatom, a finer k-mesh than the energies' moved an energy of adsorption by up to 0.01 eV (0.7%), a wider cell (where the site was the same) by 0.01 eV (0.6%), and more held layers by 0.04 eV (2.3%), where the percentages are of those energies' mean size.", "method": "Plane-wave PAW DFT in our DFT code. rev-vdW-DF2 made the structures and vibrations, from starts that learned potentials proposed, and r²SCAN+rVV10, optB88-vdW and RPBE are single points on those structures. optB88-vdW is close kin to rev-vdW-DF2, so their agreement shows little. RPBE has no dispersion, so it binds large fragments too weakly, to the slab and to each other. A star marks what is adsorbed. Energies are electronic, with no zero-point energy unless they say so. PET-MAD ran with D3 dispersion. The slab is Al66Ta18, with its lowest 48 atoms held, in a cell of 1.40 nm² by 27.5 Å, with a dipole correction. Its k-mesh is 2×2 shifted for structures and 3×3 for energies, which are extrapolated from a Gaussian smearing of 0.2 eV. Each energy had a search for lower electronic states. rev-vdW-DF2's also tested for a magnet, and the other methods have spin only where it found one. In a bond or a structure the slab's atoms are marked (s) and the layer's (l), and z is from the slab's highest atom under the layer alone. Atoms count as bonded within 1.22 times the sum of their covalent radii plus 0.1 Å, and hollows of different stacking aren't told apart. Wavenumbers are with the slab held still, so by the reduced mass the stretch of a bond to one of its atoms is too low, by up to about half where that atom is much the lighter. The layer is held still too, so the stretch of a heavy atom's bond to one of its light atoms can be several times too low. The layer's copies are spectators, and whatever the equation names is added to them. Every structure has that same count, which stay whole on the slab but are arranged anew, and its energy is taken against the layer alone, as its own search arranged it, which needn't be the lowest way. What is added can squeeze the spectators into the rest of a small cell, which can cost more than on a wide face at this coverage. Only a metal atom that is added, bare or in a complex, may bond to spectators, and not if one of its ligands is their like. Any other bond to one counts as another species, and so as another step. Whether such a layer would form, or last at a process's temperature, isn't tested here.", "the_layer_alone_in_rev-vdW-DF2": {"copies_by_their_bonds": {"O to 2 Al": 12}}, "known_errors": ["Against 9 binding energies of H, O and small molecules on Ru, Rh and Ir, derived from measurements, the mean absolute error was 0.33 eV (29% of the mean size) in rev-vdW-DF2, 0.49 (43%) in r²SCAN+rVV10, 0.33 (29%) in optB88-vdW and 0.29 (25%) in RPBE. In rev-vdW-DF2, all of them were too strong. RPBE's error is mostly that of NH₃ and two alkanes, which it binds too weakly or not at all. In rev-vdW-DF2, 7 differences between them of over 0.2 eV (0.61 on average) were 25% off, and 100% had the right sign. So rev-vdW-DF2 missed our pass mark (0.2 eV and 25%, with differences under 50% off and 85% right in sign). Trends between faces are barely tested. No measured case had a halogen, a precursor or a large ligand, or was on Mo or a compound.", "In all 26 whole reactions that were checked against tabulated enthalpies (of metal halides, carbonyls and RuO₄), all four methods put the way from the gaseous precursor to the film too far uphill, by a mean 1.6 to 1.9 eV a molecule (47% to 57% of the mean size). Their spread doesn't show this error, and how it's shared among the steps is unknown.", "That check is of clean faces. Among spectators only two values were checked, water's binding among O on Ru and CO's barrier to burning among O on Rh (with 0.44 of a layer, against the measured 0.5), and the mean absolute error was 0.18 eV (20% of the mean size) in rev-vdW-DF2, 0.33 (37%) in r²SCAN+rVV10, 0.18 (21%) in optB88-vdW and 0.27 (30%) in RPBE. These are too few for a pass.", "A lower arrangement may exist. A fragment that is no step's reactant has seldom had such a start.", "Of 161 random states and tops on covered faces, a search twice as long from another seed found one lower by over 0.1 eV for 29 (18%), by 1.12 eV at most, and only a higher one for 25. It found one for 1 of the 2 that had none.", "In 14 random cases with no spin in the narrower cells, VASP's r²SCAN+rVV10 gave the saddles' heights over their two ends within 0.008 eV of this program's on average (1.0% of their mean size), and 0.04 eV at worst."], "search": "The learned potential PET-MAD relaxed 56 starts, and then 32 changes to the lowest. The starts brought the free molecule down onto the layer or into a hole in it, or took its poses from the clean face, so a lower form may lie behind a barrier. Some were set aside, as one of the slab's atoms left its site (5 starts); it broke up (4 starts); a spectator rose out of contact with the slab (1 start). Another learned potential relaxed the lowest again. DFT relaxed 5 of the proposed structures.", "reaction": "Al(CH3)2Cl(g) → Al(CH3)2Cl*", "its_energy_eV": {"covered": {"rev-vdW-DF2": -0.48, "r²SCAN+rVV10": -0.55, "optB88-vdW": -0.63, "RPBE": 0.22, "range": "0.85 eV, 181% of their mean size (0.15 eV without RPBE)", "signs": "differ, but only by RPBE's"}, "clean": {"rev-vdW-DF2": -1.51, "r²SCAN+rVV10": -1.69, "optB88-vdW": -1.48, "RPBE": -0.62}}, "rise_from_the_clean_face_eV": {"rev-vdW-DF2": 1.04, "r²SCAN+rVV10": 1.14, "optB88-vdW": 0.85, "RPBE": 0.84, "range": "0.30 eV, 31% of their mean size (0.29 eV without RPBE)", "signs": "agree"}, "in_rev-vdW-DF2": {"bonded": "it lies clear of the slab", "bonded_on_the_clean_face": "Al to 3 Al and 1 Ta; C to 1 Al; Cl to 1 Al", "bonds_to_the_slab_Å": "none, and the nearest contact is 4.43 Å", "own_bonds_Å": {"Al1–C2": 1.96, "Al1–C6": 1.95, "Al1–Cl10": 2.15}, "bader_charge_e": -0.0, "bader_charges_e": {"Al1": 2.27, "C2": -0.73, "C6": -0.73, "Cl10": -0.82}, "work_function_eV": {"the_layer_alone": 2.62, "with_it": 2.93}, "wavenumbers_cm-1": "28 33 46 56 77 101 123 145 165 177 186 421 577 595 625 683 699 723 1183 1189 1399 1402 1403 1407 2928 2933 2997 2998 3009 3011", "to_the_nearest_spectators_Å": ["Al1–H(l) 2.40", "H4–H(l) 2.43", "H7–H(l) 2.56"], "structure_Å": "Al1 0.00 0.00 5.19; C2 -0.17 -1.92 4.85; H3 0.67 -2.48 5.30; H4 -0.16 -2.12 3.77; H5 -1.11 -2.32 5.26; C6 -1.44 1.25 5.61; H7 -1.23 2.26 5.22; H8 -1.54 1.36 6.71; H9 -2.42 0.93 5.22; Cl10 1.98 0.76 5.53; H(l) 0.71 0.52 2.96; H(l) -2.05 -2.06 2.23; H(l) -2.03 2.91 2.88"}, "notes": ["Al(CH3)2Cl* is bound differently on the clean face (Al to 3 Al and 1 Ta; C to 1 Al; Cl to 1 Al), so the two faces' values are of unlike states."], "doubts": ["Some of these results are doubtful; see the notes after them."], "notes_on_the_results": {"doubts": ["In rev-vdW-DF2 1 of 5 starts of Al(CH3)2Cl* didn't stay as they were. The lowest of those became Al(CH3)Cl* + CH3*, 2.04 eV above the given state, which may be short-lived."]}, "run_times": ["a search for a fragment's layers with the learned potential PET-MAD (194 atoms): 5,577 s on 16 vCPUs (Intel Xeon).", "anneals by molecular dynamics, and relaxations with a learned potential, and not DFT (144 atoms): 123 s on one shared H100.", "relaxations with a learned potential, and not DFT, 2 runs (144 to 154 atoms): 2 s each on one shared H100.", "rev-vdW-DF2 relaxation of a slab in our DFT code, 9 runs (144 to 154 atoms): 118 to 975 s each on 16 vCPUs (AMD EPYC, Intel Xeon).", "rev-vdW-DF2 single point on a slab in our DFT code, with a search for lower electronic states, 6 runs (144 to 154 atoms): 26 to 410 s each on 16 vCPUs (AMD EPYC, Intel Xeon).", "a search for a fragment's poses with the learned potential PET-MAD (94 atoms): 876 s on 16 vCPUs (AMD EPYC).", "a search for a fragment's poses among spectators with the learned potential PET-MAD (154 atoms): 1,885 s on 16 vCPUs (Intel Xeon).", "r²SCAN+rVV10 single point on a slab in our DFT code, with a search for lower electronic states, 4 runs (144 to 154 atoms): 169 to 602 s each on 16 vCPUs (AMD EPYC, Intel Xeon).", "optB88-vdW single point on a slab in our DFT code, with a search for lower electronic states, 4 runs (144 to 154 atoms): 61 to 166 s each on 16 vCPUs (AMD EPYC, Intel Xeon).", "RPBE single point on a slab in our DFT code, with a search for lower electronic states, 4 runs (144 to 154 atoms): 45 to 58 s each on 16 vCPUs (AMD EPYC).", "rev-vdW-DF2 force constants of an adsorbate by finite differences in our DFT code, 2 runs (154 atoms): 555 to 587 s each on 16 vCPUs (AMD EPYC).", "rev-vdW-DF2 relaxation with a molecule's height held in our DFT code, with the learned potential PET-MAD choosing the steps, 2 runs (154 atoms): 145 to 258 s each on 16 vCPUs (AMD EPYC, Intel Xeon)."]}